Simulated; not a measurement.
{"material": "ZrRh3", "structure_type": "space group Pm-3m", "space_group": "Pm-3m (221)", "method": "Plane-wave PAW DFT, on a perfect, fully ordered crystal. r²SCAN, PBEsol and RPBE each relaxed it at 0 K within its space group, and searched its primitive cell for a lower electronic or magnetic state. Each keeps its own lattice. The main method is r²SCAN, whose lattice and moments any further method takes, with no such search. Spin–orbit coupling is left out unless it's named. Each film or square line is a flawless single crystal at 295 K, with the bulk's bands, and with walls that are assumed to scatter every electron diffusely. Grain boundaries, liners, surface states and confinement are left out, so the narrowest widths only show that model's limit. It's solved in the relaxation-time approximation, in which each state takes the transport time of the nearest patch of the Fermi surface in the bulk's full Boltzmann solution for scattering by phonons. A mean is over 192 evenly spread orientations, as for long grains in series.", "lab_check": "This model passed its lab check on elemental metals' films. With diffuse faces the main method differed from 16 measured rises in resistivity of thin single-crystal films, of 6 elemental metals and nearly all from one laboratory, by 39% on average (12 too low), where our limit for passing is 50%, and gave about half of the one magnet's. It differed from 12 less certain values by a factor of 1.5 on average. An earlier study of this model missed a stricter limit on more films. Lines are unchecked. No compound has a firm check.", "conventional_cell_by_method": {"r²SCAN": {"a_A": 3.93}, "PBEsol": {"a_A": 3.9048}, "RPBE": {"a_A": 3.9808}}, "primitive_cell_in_r²SCAN": {"vectors_A": [[3.93, 0.0, 0.0], [0.0, 3.93, 0.0], [0.0, 0.0, 3.93]], "fractional_sites": [["Zr", 0.0, 0.0, 0.0], ["Rh", 0.0, 0.5, 0.5], ["Rh", 0.5, 0.0, 0.5], ["Rh", 0.5, 0.5, 0.0]]}, "largest_difference_from_a_fuller_solution_on_the_Cartesian_axes_at_5_to_20_nm_percent": {"r²SCAN": 0.2, "PBEsol": 0.5, "RPBE": 0.3, "r²SCAN with spin–orbit coupling": 0.3}, "widths_nm": [2, 3, 4, 5, 7, 10, 15, 20, 30, 50], "mean_resistivity_uohm_cm": {"r²SCAN": {"bulk": 11.7, "film": [29.6, 24.2, 21.3, 19.5, 17.3, 15.6, 14.3, 13.6, 12.9, 12.4], "line": [49.5, 37.2, 30.9, 27.1, 22.7, 19.3, 16.7, 15.4, 14.1, 13.1]}, "PBEsol": {"bulk": 11.3, "film": [28.4, 23.2, 20.4, 18.7, 16.7, 15.0, 13.8, 13.1, 12.5, 12.0], "line": [47.4, 35.7, 29.7, 26.0, 21.8, 18.6, 16.1, 14.8, 13.6, 12.6]}, "RPBE": {"bulk": 13.6, "film": [31.8, 26.3, 23.3, 21.4, 19.2, 17.5, 16.1, 15.5, 14.8, 14.3], "line": [51.7, 39.3, 32.9, 29.1, 24.6, 21.2, 18.6, 17.3, 16.0, 15.0]}, "r²SCAN with spin–orbit coupling": {"bulk": 12.0, "film": [30.0, 24.5, 21.6, 19.8, 17.6, 15.9, 14.5, 13.9, 13.2, 12.7], "line": [50.1, 37.6, 31.3, 27.5, 23.0, 19.6, 17.0, 15.7, 14.4, 13.4]}}, "least_and_most_of_the_orientations_tried_in_r²SCAN_uohm_cm": {"film": {"5 nm": [17.7, 20.3], "10 nm": [14.8, 16.1], "20 nm": [13.3, 13.8]}, "line": {"5 nm": [23.2, 27.7], "10 nm": [17.7, 19.7], "20 nm": [14.7, 15.6]}}, "by_top_face_in_r²SCAN_uohm_cm": {"(001), with the current along [100]": {"film": {"5 nm": 17.7, "10 nm": 14.9, "20 nm": 13.3}, "line": {"5 nm": 23.3, "10 nm": 17.7, "20 nm": 14.7}}, "(001), with the current at right angles to [100]": {"film": {"5 nm": 17.7, "10 nm": 14.9, "20 nm": 13.3}, "line": {"5 nm": 23.3, "10 nm": 17.7, "20 nm": 14.7}}, "(110), with the current along [001]": {"film": {"5 nm": 17.7, "10 nm": 14.8, "20 nm": 13.3}, "line": {"5 nm": 23.2, "10 nm": 17.7, "20 nm": 14.7}}, "(110), with the current at right angles to [001]": {"film": {"5 nm": 20.2, "10 nm": 16.1, "20 nm": 13.8}, "line": {"5 nm": 27.3, "10 nm": 19.4, "20 nm": 15.4}}, "(111), with the current along [10-1]": {"film": {"5 nm": 20.2, "10 nm": 16.0, "20 nm": 13.8}, "line": {"5 nm": 27.5, "10 nm": 19.6, "20 nm": 15.5}}, "(111), with the current at right angles to [10-1]": {"film": {"5 nm": 20.2, "10 nm": 16.0, "20 nm": 13.8}, "line": {"5 nm": 27.3, "10 nm": 19.4, "20 nm": 15.4}}}, "mean_resistivity_of_a_10_nm_line": {"range_across_methods_as_percent_of_their_mean": 13.0, "over_copper's_in_the_same_functional": {"r²SCAN": 2.38, "PBEsol": 2.32, "RPBE": 2.44, "r²SCAN with spin–orbit coupling": 2.42}}, "mean_resistivity_of_a_5_nm_line": {"range_across_methods_as_percent_of_their_mean": 11.0, "over_copper's_in_the_same_functional": {"r²SCAN": 1.87, "PBEsol": 1.81, "RPBE": 1.88, "r²SCAN with spin–orbit coupling": 1.89}}, "run_times": ["r²SCAN relaxation of the crystal, with a search for lower electronic states, in the DFT code (4 atoms): 21 s on 32 vCPUs (AMD EPYC).", "PBEsol relaxation of the crystal, with a search for lower electronic states, in the DFT code (4 atoms): 33 s on 32 vCPUs (Intel Xeon).", "RPBE relaxation of the crystal, with a search for lower electronic states, in the DFT code (4 atoms): 39 s on 32 vCPUs (Intel Xeon).", "r²SCAN phonons and phonon-limited resistivity, in the DFT code (4 atoms): 267 s on 32 vCPUs (AMD EPYC).", "PBEsol phonons and phonon-limited resistivity, in the DFT code (4 atoms): 429 s on 32 vCPUs (Intel Xeon).", "RPBE phonons and phonon-limited resistivity, in the DFT code (4 atoms): 362 s on 32 vCPUs (AMD EPYC 9755).", "r²SCAN with spin–orbit coupling phonons and phonon-limited resistivity, in the DFT code (4 atoms): 954 s on 32 vCPUs (AMD EPYC)."]}